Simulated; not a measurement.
{"material": "AlN with Mg on 25% of the cation sites and Zr on 25% of the cation sites, stress-free", "series": ["AlN with 12 Mg on cation sites and 12 X on cation sites, in a cell of 48 formula units, stress-free: the element X changes", "AlN with n Mg on cation sites and n Zr on cation sites, in a cell of 48 formula units, stress-free: the number n changes", "AlN with 12 X on cation sites and 12 Zr on cation sites, in a cell of 48 formula units, stress-free: the element X changes", "AlN with 12 Mg on cation sites and 12 Zr on cation sites, in a cell of 48 formula units, stress-free: the dopants' arrangement changes"], "method": "Plane-wave PAW DFT in our DFT code, with static nuclei, in a neutral periodic cell of 48 formula units, Al24Mg12Zr12N48. Structures were searched with the learned potential PET-MAD, which also proposed the steps, and relaxed on r²SCAN+rVV10's forces at the k-point (¼, ¼, ¼). Values in r²SCAN, PBEsol and LDA are each relaxed again in that functional, on its own lattice, and HSE06's are single points on the r²SCAN+rVV10 structures. Energies, gaps and charges are taken on four k-points that include Γ, after a search for lower electronic states, which also tries spin in the main method, and in the others if the gap is narrow. A gap is between the last filled and the first empty level there, a defect's included. The smooth cutoff is centred at 570 eV, or 510 eV in HSE06. The cell's size and c/a are free, and it keeps its hexagonal or cubic shape. The cations are in one fixed quasi-random arrangement. Coordinations are Hoppe's effective ones, with their weighted bond lengths. The layered structure is the wurtzite's own cell, relaxed with each column's mean buckling held at zero, so it needn't be a minimum. Rock salt and zinc blende have a quasi-random arrangement of their own. Two cells' levels are lined up by the mean electrostatic potential at their N atoms. There is no vibrational, surface or interface energy.", "known_errors": ["The checks against measurements give mean differences, for r²SCAN+rVV10 unless another method is named. Our marks were set beforehand. A value's is in brackets, and changes between compositions or stresses have to be within 50% of their size, with 80% going the right way.", "The lattice constant a, against AlScN and GaScN films: 0.8% off on 13 values (mark 1%); the changes are 31% off; 9 of 9 go the right way. This met our marks.", "The ratio c/a, against AlScN, AlBN, GaScN and ZnMgO films: 0.9% off on 20 values (mark 1.5%); the changes are 33% off; 12 of 12 go the right way. This met our marks.", "The HSE06 gap, against AlScN, AlBN, AlYN and ZnMgO films: 12% off on 13 values (mark 10%); the changes are 39% off; 7 of 8 go the right way. This missed our marks.", "The dopant's share past which rock salt is lower than wurtzite, against where it first appears in films: 33% off on 4 values (mark 25%). This missed our marks. It's 49% against 35 to 40% in AlScN, 37% against 58% in ZnMgO, and 19% against 30% in AlCrN.", "Other dopants weren't checked, nor the effects of vacancies or strain.", "VASP's r²SCAN+rVV10 differs by 1% on 7 energies (of 339 meV per formula unit on average).", "In undoped crystals, on 33 energies (of 350 meV per formula unit on average), the differences from the RPA are 3% for r²SCAN+rVV10, 5% for r²SCAN, 9% for PBEsol, 6% for LDA and 4% for HSE06.", "A doped cell's stress-free phases are searched twice, the second time harder. So a lower form may remain.", "Another quasi-random arrangement of the dopants changed 36 energies between phases by 5% on average, and 27 meV per formula unit at most."], "energy_over_the_wurtzite_phase_meV_per_formula_unit": {"layered hexagonal (held flat)": {"r²SCAN+rVV10": 43.0, "r²SCAN": 51.9, "PBEsol": 14.5, "LDA": 8.2, "HSE06": 39.8, "methods_agree_on_the_sign": "yes"}, "rock salt": {"r²SCAN+rVV10": 47.8, "r²SCAN": 91.1, "PBEsol": -17.5, "LDA": -36.3, "HSE06": 53.7, "methods_agree_on_the_sign": "no"}, "zinc blende": {"r²SCAN+rVV10": 101.6, "r²SCAN": 99.6, "PBEsol": 96.4, "LDA": 101.7, "HSE06": 107.2, "methods_agree_on_the_sign": "yes"}}, "lowest_of_these": {"r²SCAN+rVV10": "wurtzite", "r²SCAN": "wurtzite", "PBEsol": "rock salt", "LDA": "rock salt", "HSE06": "wurtzite"}, "changes": {"from": "AlN, stress-free", "the layered hexagonal (held flat) phase's energy over the wurtzite phase's, in meV per formula unit": {"r²SCAN+rVV10": -174.4, "r²SCAN": -175.5, "PBEsol": -170.2, "LDA": -173.0, "HSE06": -176.1, "methods_agree_on_the_sign": "yes"}, "the rock salt phase's energy over the wurtzite phase's, in meV per formula unit": {"r²SCAN+rVV10": -253.1, "r²SCAN": -251.1, "PBEsol": -226.2, "LDA": -230.3, "HSE06": -236.7, "methods_agree_on_the_sign": "yes"}, "the zinc blende phase's energy over the wurtzite phase's, in meV per formula unit": {"r²SCAN+rVV10": 53.7, "r²SCAN": 51.3, "PBEsol": 51.9, "LDA": 56.6, "HSE06": 54.9, "methods_agree_on_the_sign": "yes"}, "the wurtzite phase's gap, in eV": {"r²SCAN+rVV10": -2.76, "r²SCAN": -2.75, "PBEsol": -2.34, "LDA": -2.73, "HSE06": -2.76, "methods_agree_on_the_sign": "yes"}, "the wurtzite phase's last filled and first empty levels, in eV": {"HSE06": [1.07, -1.69]}}, "phases": {"wurtzite": {"search": "PET-MAD relaxed 51 starts, of which 51 kept this phase, and r²SCAN+rVV10 refined 2.", "r²SCAN+rVV10": {"a_A": 3.33, "c_A": 5.005, "c_over_a": 1.503, "mean_u": 0.401, "least_and_most_buckling_of_a_column_A": [0.29, 0.64], "volume_per_cation_site_A3": 24.03, "by_element": {"Al": {"coordination": 3.9, "bond_A": 1.906, "bader_charge_e": 2.49}, "Mg": {"coordination": 3.9, "bond_A": 2.079, "bader_charge_e": 1.7}, "Zr": {"coordination": 4.0, "bond_A": 2.073, "bader_charge_e": 2.29}, "N": {"coordination": 3.8, "bond_A": 1.975, "bader_charge_e": -2.24}}}, "r²SCAN": {"a_A": 3.332, "c_A": 5.029}, "PBEsol": {"a_A": 3.342, "c_A": 4.968}, "LDA": {"a_A": 3.321, "c_A": 4.901}, "gap_eV": {"r²SCAN+rVV10": 2.13, "r²SCAN": 2.15, "PBEsol": 1.77, "LDA": 1.69, "HSE06": 2.87}}, "layered hexagonal (held flat)": {"r²SCAN+rVV10": {"a_A": 3.489, "c_A": 4.358, "c_over_a": 1.249, "mean_u": 0.5, "least_and_most_buckling_of_a_column_A": [0.0, 0.0], "volume_per_cation_site_A3": 22.98, "by_element": {"Al": {"coordination": 4.3, "bond_A": 1.971, "bader_charge_e": 2.51}, "Mg": {"coordination": 4.7, "bond_A": 2.126, "bader_charge_e": 1.7}, "Zr": {"coordination": 4.7, "bond_A": 2.108, "bader_charge_e": 2.3}, "N": {"coordination": 4.4, "bond_A": 2.037, "bader_charge_e": -2.25}}}, "r²SCAN": {"a_A": 3.495, "c_A": 4.365}, "PBEsol": {"a_A": 3.496, "c_A": 4.344}, "LDA": {"a_A": 3.469, "c_A": 4.306}, "gap_eV": {"r²SCAN+rVV10": 1.32, "r²SCAN": 1.36, "PBEsol": 1.01, "LDA": 0.96, "HSE06": 2.0}, "last_filled_and_first_empty_levels'_shifts_from_the_wurtzite_phase_eV": {"HSE06": [0.32, -0.54]}}, "rock salt": {"search": "PET-MAD relaxed 51 starts, of which 51 kept this phase, and r²SCAN+rVV10 refined 2.", "r²SCAN+rVV10": {"a_A": 4.292, "volume_per_cation_site_A3": 19.76, "by_element": {"Al": {"coordination": 5.6, "bond_A": 2.076, "bader_charge_e": 2.52}, "Zr": {"coordination": 5.8, "bond_A": 2.172, "bader_charge_e": 2.35}, "Mg": {"coordination": 5.8, "bond_A": 2.189, "bader_charge_e": 1.71}, "N": {"coordination": 5.7, "bond_A": 2.125, "bader_charge_e": -2.27}}}, "r²SCAN": {"a_A": 4.299}, "PBEsol": {"a_A": 4.291}, "LDA": {"a_A": 4.256}, "gap_eV": {"r²SCAN+rVV10": 1.71, "r²SCAN": 1.75, "PBEsol": 1.28, "LDA": 1.25, "HSE06": 2.38}, "last_filled_and_first_empty_levels'_shifts_from_the_wurtzite_phase_eV": {"HSE06": [-0.07, -0.56]}}, "zinc blende": {"search": "PET-MAD relaxed 51 starts, of which 51 kept this phase, and r²SCAN+rVV10 refined 2.", "r²SCAN+rVV10": {"a_A": 4.602, "volume_per_cation_site_A3": 24.36, "by_element": {"Al": {"coordination": 3.9, "bond_A": 1.911, "bader_charge_e": 2.48}, "Zr": {"coordination": 3.9, "bond_A": 2.062, "bader_charge_e": 2.25}, "Mg": {"coordination": 3.9, "bond_A": 2.081, "bader_charge_e": 1.69}, "N": {"coordination": 3.8, "bond_A": 1.977, "bader_charge_e": -2.22}}}, "r²SCAN": {"a_A": 4.609}, "PBEsol": {"a_A": 4.605}, "LDA": {"a_A": 4.568}, "gap_eV": {"r²SCAN+rVV10": 1.85, "r²SCAN": 1.88, "PBEsol": 1.52, "LDA": 1.5, "HSE06": 2.48}, "last_filled_and_first_empty_levels'_shifts_from_the_wurtzite_phase_eV": {"HSE06": [-0.2, -0.59]}}}, "r²SCAN+rVV10_structure_of_the_wurtzite_phase": {"cell_A": [[9.989, 0.0, 0.0], [0.0, 11.534, 0.0], [0.0, 0.0, 10.01]], "fractional_positions": {"Al": "0.9943 0.0091 0.0086; 0.1654 0.2414 0.0022; 0.9983 0.0121 0.5022; 0.1554 0.2507 0.5053; 0.0008 0.1736 0.7533; 0.1639 0.4056 0.7497; 0.9948 0.6652 0.2600; 0.9933 0.4934 0.5173; 0.9920 0.6592 0.7462; 0.3315 0.1743 0.2593; 0.5036 0.4071 0.2565; 0.5054 0.2485 0.5175; 0.5054 0.9256 0.2567; 0.4999 0.9382 0.7550; 0.8375 0.2437 0.9917; 0.6725 0.0025 0.5041; 0.8381 0.2447 0.5137; 0.6727 0.1684 0.7523; 0.8269 0.4100 0.7499; 0.6635 0.4912 0.9960; 0.8398 0.9171 0.2628; 0.6739 0.4933 0.5135; 0.8327 0.7446 0.5013; 0.6826 0.6545 0.7617", "Mg": "0.0073 0.1625 0.2491; 0.1637 0.4046 0.2466; 0.1617 0.9326 0.2458; 0.1720 0.9338 0.7493; 0.3337 0.0114 0.0115; 0.3351 0.0112 0.4835; 0.3286 0.1629 0.7334; 0.5021 0.4193 0.7444; 0.3309 0.4876 0.0048; 0.3212 0.6561 0.7576; 0.6786 0.9975 0.9991; 0.8367 0.7576 0.0037", "Zr": "0.9965 0.4944 0.9823; 0.1490 0.7641 0.9900; 0.1557 0.7591 0.5052; 0.4964 0.2508 0.9748; 0.5048 0.7566 0.9682; 0.3309 0.6675 0.2288; 0.3278 0.4843 0.4880; 0.5079 0.7556 0.5206; 0.6677 0.1595 0.2444; 0.8364 0.4123 0.2539; 0.6704 0.6668 0.2386; 0.8405 0.9175 0.7395", "N": "0.9797 0.9976 0.1937; 0.1774 0.2398 0.1878; 0.9939 0.1706 0.4541; 0.1420 0.4131 0.4533; 0.9973 0.0197 0.6902; 0.1497 0.2547 0.6914; 0.9984 0.1695 0.9453; 0.1632 0.4017 0.9413; 0.9953 0.5119 0.1914; 0.1481 0.7452 0.2061; 0.9853 0.6539 0.4512; 0.1473 0.9243 0.4541; 0.9944 0.4942 0.7105; 0.1474 0.7475 0.7112; 0.9897 0.6642 0.9321; 0.1552 0.9339 0.9621; 0.3531 0.0123 0.2264; 0.4958 0.2530 0.1959; 0.3336 0.1988 0.4511; 0.5236 0.4082 0.4498; 0.3480 0.9900 0.6841; 0.5169 0.2455 0.7047; 0.3214 0.1750 0.9403; 0.5062 0.4249 0.9488; 0.3463 0.4927 0.2275; 0.5049 0.7659 0.1922; 0.3363 0.6711 0.4486; 0.5250 0.9153 0.4450; 0.3165 0.4900 0.6898; 0.5193 0.7472 0.7300; 0.3247 0.6681 0.9794; 0.5034 0.9265 0.9400; 0.6739 0.9853 0.2089; 0.8348 0.2502 0.1828; 0.6725 0.1659 0.4544; 0.8336 0.4113 0.4624; 0.6637 0.0086 0.6939; 0.8330 0.2506 0.7017; 0.6814 0.1671 0.9452; 0.8190 0.4052 0.9445; 0.6589 0.4894 0.1914; 0.8433 0.7540 0.2144; 0.6739 0.6563 0.4496; 0.8350 0.9131 0.4618; 0.6811 0.5033 0.6977; 0.8326 0.7341 0.6904; 0.6781 0.6514 0.9569; 0.8500 0.9210 0.9380"}}, "run_times": ["one phase's search with PET-MAD, and its r²SCAN+rVV10 relaxations in our DFT code, 6 runs (96 atoms): 156 to 380 s each on 4 vCPUs (AMD EPYC).", "one route's r²SCAN+rVV10 relaxations and elastic bands in our DFT code, with starts and steps from PET-MAD (96 atoms): 939 s on 4 vCPUs (AMD EPYC).", "r²SCAN+rVV10 single points in our DFT code, with a search for lower electronic states and Bader charges (96 atoms): 479 s on 8 vCPUs (AMD EPYC).", "the phases, bands and saddle relaxed again in r²SCAN, in our DFT code, with steps from PET-MAD (96 atoms): 867 s on 8 vCPUs (AMD EPYC).", "r²SCAN single points in our DFT code, with a search for lower electronic states (96 atoms): 206 s on 16 vCPUs (AMD EPYC).", "the phases, bands and saddle relaxed again in PBEsol, in our DFT code, with steps from PET-MAD (96 atoms): 649 s on 8 vCPUs (AMD EPYC).", "PBEsol single points in our DFT code, with a search for lower electronic states (96 atoms): 47 s on 16 vCPUs (AMD EPYC).", "the phases, bands and saddle relaxed again in LDA, in our DFT code, with steps from PET-MAD (96 atoms): 870 s on 8 vCPUs (AMD EPYC).", "LDA single points in our DFT code, with a search for lower electronic states (96 atoms): 45 s on 16 vCPUs (AMD EPYC).", "HSE06 single points in our DFT code, with a search for lower electronic states (96 atoms): 81 s on one H200."]}